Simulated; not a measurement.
{"formula": "Ba2ThHfO6", "space_group": "I4/m", "property": "refractive index and optical absorption", "method": {"name": "r²SCAN by independent particles, moved to HSE06's gap, without excitons, local fields, phonons or spin–orbit coupling", "program": "dft", "known_error": "In our tests on 54 crystals with direct gaps over 1.2 eV, it missed the refractive index measured below the gap by 3% on average, while Abbe numbers were about a quarter too high, and absorption near the edge was often only half the measured."}, "notes": ["Coordinates of k are in the reciprocal axes of the conventional cell.", "The remaining notes are on the crystal's structure and ground state.", "The gap in r²SCAN is typically 20 to 30% too narrow, by our tests.", "With spin–orbit coupling a gap in r²SCAN is usually too narrow, so it needn't be nearer the real one than the gap without."], "caution": "Some of these results are doubtful; see the notes after them.", "values": {"refractive_index_at_long_wavelengths": 1.98, "electronic_permittivity": 3.93, "refractive_index_at_589_nm": 2.02, "refractive_index_at_589_nm_by_polarisation": {"across c": 2.01, "along c": 2.03}, "birefringence_at_long_wavelengths": 0.025, "birefringence_at_589_nm": 0.027, "abbe_number": 42, "onset_of_direct_absorption_at_1_per_μm_eV": 6.1, "onset_above_band_gap_eV": 0.43, "onset_of_direct_absorption_at_10_per_μm_eV": 6.69, "direct_absorption_at_589_nm_per_μm": 0, "efficiency_of_an_ideal_solar_cell_0.5_μm_thick_by_direct_absorption_percent": 0.0}, "structure": {"cell": {"a": 6.11, "c": 8.79}, "sites": [["Ba", "4d", 0, 0.5, 0.25], ["Th", "2a", 0, 0, 0], ["Hf", "2b", 0, 0, 0.5], ["O", "4e", 0, 0, 0.2614], ["O", "8h", 0.2124, 0.3123, 0]], "relaxed_in": "r²SCAN", "starting_structure": "a calculated one from the Alexandria database"}, "ground_state": {"method": "r²SCAN", "program": "dft", "energy_above_hull_meV_per_atom": 39, "magnetic_order": "none"}, "notes_on_the_results": {"notes": ["Every transition is moved up by 0.94 eV, which makes the least direct gap 5.98 eV, as in HSE06. The band gap in HSE06 is 5.67 eV, and without phonons nothing is absorbed between the two.", "The transition across r²SCAN's least direct gap, at a point near k = (0.11, 0.14, 0), is forbidden or nearly so: its Kane energy 2|p|²/m is under 0.01 eV. The first transition at that point whose mean Kane energy is 1 eV or more lies 0.72 eV higher.", "Some polarisation reaches 1 per μm at 6.05 eV, and at 6.17 eV all of them do, a spread of 0.12 eV. By axis, it is first reached at 6.17 eV across c and 6.05 eV along c.", "Up to 13 eV, the mean ε₂, smoothed by 0.1 eV, has peaks of 7.7 at 7.5 eV and 4.1 at 11.8 eV.", "Spin–orbit coupling, which is left out, narrows the least direct gap by 0.26 eV, and may move the onsets by as much.", "The onsets share the error of HSE06's gap. In our tests on crystals other than halides to which it gave 4 to 6 eV, HSE06 missed 14 measured band gaps by 0.4 eV on average, nearly always too narrow, and 28 edges of absorption by as much, either way."]}, "run_times": {"this_property": ["HSE06 single point with band energies (10 atoms, 3×3×3 k-mesh, bands at 8 k-points): 12 s on 16 vCPUs (Intel Xeon).", "r²SCAN single point with independent-particle optics (10 atoms, 5×5×5 k-mesh, 108 bands, k·p interpolation between the k-points): 46 s on 4 vCPUs (Intel Xeon).", "r²SCAN single point with independent-particle optics (10 atoms, 5×5×5 k-mesh, 1 k-point for the optics, 48 empty bands): 14 s on 4 vCPUs (Intel Xeon).", "Together these used 7.2 vCPU-minutes."]}}